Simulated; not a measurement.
{"formula": "La4PdIn12", "space_group": "Im-3m", "property": "plasma frequency and Fermi velocity", "method": {"name": "r²SCAN", "program": "The DFT code and BoltzTraP2 26.3.1", "known_error": "In our tests on 28 metals, its plasma frequencies missed the measured ones by 13% in the median and were mostly too high, most of all in the magnets Fe and FeSn, at 1.7 and 2.6 times the measured."}, "notes": ["BoltzTraP2 interpolated the bands from 6391 irreducible k-points. The sums over the Fermi surface are at 300 K, without spin–orbit coupling. The plasma frequency is Drude's, unscreened. All electrons are taken to have one mean free path λ, which isn't calculated. Correlations that make electrons heavier are left out."], "structure": {"cell": {"a": 9.597}, "sites": [["La", "8c", 0.25, 0.25, 0.25], ["Pd", "2a", 0, 0, 0], ["In", "12d", 0.25, 0, 0.5], ["In", "12e", 0.285, 0, 0]], "relaxed_in": "r²SCAN", "starting_structure": "a calculated one from the Alexandria database"}, "values": {"plasma_frequency_eV": 3.16, "rms_fermi_velocity_1e5_m_per_s": 5.95, "resistivity_times_mean_free_path_1e-16_ohm_m2": 31.0}, "ground_state": {"method": "r²SCAN", "program": "dft", "energy_above_hull_meV_per_atom": 0, "magnetic_order": "none"}, "notes_on_the_results": {"notes": ["On their own k-mesh, these sums have 0.28 states per eV and atom at the Fermi level."]}, "run_times": {"this_property": ["r²SCAN single point with band energies (17 atoms, 5×5×5 k-mesh, bands at 16 k-points): 30 s on 4 vCPUs (AMD EPYC).", "r²SCAN single point with band energies, 18 runs (17 atoms, 5×5×5 k-mesh): from 17 s (bands at 29 k-points) to 3.1 min (bands at 1,598 k-points) on 16 vCPUs, summing to 27 min.", "BoltzTraP2, band interpolation and Boltzmann transport, 7 runs (17 atoms): from 4 s (6 bands, 16 irreducible k-points) to 1.8 min (7 bands, 2,360 irreducible k-points) on 4 vCPUs (AMD EPYC), summing to 2.7 min.", "BoltzTraP2, band interpolation and Boltzmann transport (17 atoms, 7 bands, 6,391 irreducible k-points): 9.8 min on 32 vCPUs (AMD EPYC).", "Together these used 13 vCPU-hours."]}}